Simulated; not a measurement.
{"formula": "Sn4OF6", "space_group": "P2_12_12_1", "property": "Raman spectrum", "method": {"name": "harmonic modes at Γ, from force constants, Born charges and Raman tensors by perturbation theory in r²SCAN, with Placzek's formula for a powder's areas at 532 nm and 300 K, off resonance", "program": "The DFT code, with our own scripts for the modes, their symmetries and their areas", "known_error": "In our tests on 40 insulators, half of 110 measured Raman lines were met within 1.4%, and nine in ten within 7%; the line of largest area was the one that is measured strongest in 8 of 10 crystals (whose spectra we took from memory), and no efficiency was set against a measured one."}, "notes": ["Strongest means of largest area. Widths aren't calculated, and a narrow line may stand taller.", "Only a few kinds of bond are examined in naming a mode's motion, so it may also stretch others.", "Stability away from Γ wasn't calculated.", "The values leave out spin–orbit coupling.", "The remaining notes are on the crystal's structure and ground state.", "The gap of a halide in r²SCAN is typically 25 to 35% too narrow, by our tests."], "caution": "Some of these results are doubtful; see the notes after them.", "structure": {"cell": {"a": 4.944, "b": 10.813, "c": 16.081}, "sites": [["Sn", "4a", 0.0374, 0.0288, 0.1911], ["Sn", "4a", 0.0357, 0.7004, 0.681], ["Sn", "4a", 0.0367, 0.9118, 0.5138], ["Sn", "4a", 0.1404, 0.3064, 0.5912], ["O", "4a", 0.1652, 0.8685, 0.6332], ["F", "4a", 0.1326, 0.7879, 0.7954], ["F", "4a", 0.1481, 0.2373, 0.9662], ["F", "4a", 0.1507, 0.5261, 0.4255], ["F", "4a", 0.153, 0.7205, 0.2978], ["F", "4a", 0.1988, 0.1209, 0.6194], ["F", "4a", 0.2284, 0.7641, 0.9644]], "relaxed_in": "r²SCAN", "starting_structure": "a calculated one from the Materials Project"}, "values": {"lines_allowed_by_symmetry": 129, "strongest_line_cm-1": 369, "strongest_line_percent_of_area": 10, "strongest_line_efficiency_1e-9_per_cm_per_sr": 64, "total_efficiency_1e-9_per_cm_per_sr": 640, "lines": [{"frequency_cm-1": 22, "symmetry": "B2", "area_percent_of_strongest": null, "kinetic_energy_and_motion": "Sn 80%, F 18%"}, {"frequency_cm-1": 23, "symmetry": "A", "area_percent_of_strongest": null, "kinetic_energy_and_motion": "Sn 80%, F 18%"}, {"frequency_cm-1": 23, "symmetry": "B1", "area_percent_of_strongest": null, "kinetic_energy_and_motion": "Sn 80%, F 19%"}, {"frequency_cm-1": 23, "symmetry": "B3", "area_percent_of_strongest": null, "kinetic_energy_and_motion": "Sn 82%, F 17%"}, {"frequency_cm-1": 28, "symmetry": "A", "area_percent_of_strongest": null, "kinetic_energy_and_motion": "Sn 84%"}, {"frequency_cm-1": 31, "symmetry": "B2", "area_percent_of_strongest": null, "kinetic_energy_and_motion": "Sn 81%, F 18%"}, {"frequency_cm-1": 34, "symmetry": "A", "area_percent_of_strongest": null, "kinetic_energy_and_motion": "Sn 79%, F 20%"}, {"frequency_cm-1": 35, "symmetry": "B1", "area_percent_of_strongest": null, "kinetic_energy_and_motion": "Sn 75%, F 24%"}, {"frequency_cm-1": 40, "symmetry": "B3", "area_percent_of_strongest": null, "kinetic_energy_and_motion": "Sn 73%, F 25%"}, {"frequency_cm-1": 42, "symmetry": "A", "area_percent_of_strongest": null, "kinetic_energy_and_motion": "Sn 63%, F 34%"}, {"frequency_cm-1": 47, "symmetry": "B1", "area_percent_of_strongest": null, "kinetic_energy_and_motion": "Sn 81%, F 16%"}, {"frequency_cm-1": 49, "symmetry": "B2", "area_percent_of_strongest": null, "kinetic_energy_and_motion": "Sn 74%, F 25%"}, {"frequency_cm-1": 50, "symmetry": "B1", "area_percent_of_strongest": 1, "kinetic_energy_and_motion": "Sn 64%, F 36%"}, {"frequency_cm-1": 55, "symmetry": "B3", "area_percent_of_strongest": 13, "kinetic_energy_and_motion": "Sn 61%, F 38%"}, {"frequency_cm-1": 57, "symmetry": "B2", "area_percent_of_strongest": 13, "kinetic_energy_and_motion": "Sn 85%"}, {"frequency_cm-1": 57, "symmetry": "B3", "area_percent_of_strongest": 8, "kinetic_energy_and_motion": "Sn 74%, F 25%"}, {"frequency_cm-1": 58, "symmetry": "A", "area_percent_of_strongest": 20, "kinetic_energy_and_motion": "Sn 73%, F 26%"}, {"frequency_cm-1": 66, "symmetry": "B2", "area_percent_of_strongest": 44, "kinetic_energy_and_motion": "F 74%, Sn 25%"}, {"frequency_cm-1": 70, "symmetry": "B1", "area_percent_of_strongest": 2, "kinetic_energy_and_motion": "Sn 67%, F 32%"}, {"frequency_cm-1": 71, "symmetry": "A", "area_percent_of_strongest": 7, "kinetic_energy_and_motion": "Sn 60%, F 37%"}, {"frequency_cm-1": 72, "symmetry": "B1", "area_percent_of_strongest": 2, "kinetic_energy_and_motion": "F 50%, Sn 45%"}, {"frequency_cm-1": 76, "symmetry": "B3", "area_percent_of_strongest": 1, "kinetic_energy_and_motion": "Sn 60%, F 37%"}, {"frequency_cm-1": 77, "symmetry": "B2", "area_percent_of_strongest": 3, "kinetic_energy_and_motion": "Sn 67%, F 33%"}, {"frequency_cm-1": 78, "symmetry": "B3", "area_percent_of_strongest": 5, "kinetic_energy_and_motion": "Sn 51%, F 45%"}, {"frequency_cm-1": 79, "symmetry": "A", "area_percent_of_strongest": 9, "kinetic_energy_and_motion": "Sn 63%, F 35%"}, {"frequency_cm-1": 80, "symmetry": "B2", "area_percent_of_strongest": 1, "kinetic_energy_and_motion": "Sn 64%, F 31%"}, {"frequency_cm-1": 82, "symmetry": "B3", "area_percent_of_strongest": 5, "kinetic_energy_and_motion": "Sn 71%, F 28%"}, {"frequency_cm-1": 86, "symmetry": "B1", "area_percent_of_strongest": 41, "kinetic_energy_and_motion": "Sn 81%, F 19%"}, {"frequency_cm-1": 87, "symmetry": "B3", "area_percent_of_strongest": 13, "kinetic_energy_and_motion": "Sn 51%, F 49%"}, {"frequency_cm-1": 88, "symmetry": "A", "area_percent_of_strongest": 32, "kinetic_energy_and_motion": "F 59%, Sn 40%"}, {"frequency_cm-1": 92, "symmetry": "B1", "area_percent_of_strongest": 3, "kinetic_energy_and_motion": "Sn 61%, F 37%"}, {"frequency_cm-1": 95, "symmetry": "B2", "area_percent_of_strongest": "<1", "kinetic_energy_and_motion": "Sn 54%, F 43%"}, {"frequency_cm-1": 95, "symmetry": "A", "area_percent_of_strongest": 49, "kinetic_energy_and_motion": "F 52%, Sn 45%"}, {"frequency_cm-1": 97, "symmetry": "B1", "area_percent_of_strongest": 2, "kinetic_energy_and_motion": "F 48%, Sn 41%"}, {"frequency_cm-1": 97, "symmetry": "A", "area_percent_of_strongest": 7, "kinetic_energy_and_motion": "F 69%, Sn 31%"}, {"frequency_cm-1": 100, "symmetry": "B2", "area_percent_of_strongest": 3, "kinetic_energy_and_motion": "Sn 81%, F 16%"}, {"frequency_cm-1": 102, "symmetry": "B3", "area_percent_of_strongest": "<1", "kinetic_energy_and_motion": "F 48%, Sn 45%"}, {"frequency_cm-1": 102, "symmetry": "A", "area_percent_of_strongest": 49, "kinetic_energy_and_motion": "Sn 72%, F 22%"}, {"frequency_cm-1": 103, "symmetry": "B2", "area_percent_of_strongest": 5, "kinetic_energy_and_motion": "Sn 68%, F 28%"}, {"frequency_cm-1": 104, "symmetry": "B3", "area_percent_of_strongest": 11, "kinetic_energy_and_motion": "F 63%, Sn 37%"}, {"frequency_cm-1": 104, "symmetry": "B1", "area_percent_of_strongest": 15, "kinetic_energy_and_motion": "Sn 80%, F 20%"}, {"frequency_cm-1": 112, "symmetry": "B1", "area_percent_of_strongest": 1, "kinetic_energy_and_motion": "F 60%, Sn 40%"}, {"frequency_cm-1": 112, "symmetry": "B2", "area_percent_of_strongest": 2, "kinetic_energy_and_motion": "F 58%, Sn 42%"}, {"frequency_cm-1": 115, "symmetry": "A", "area_percent_of_strongest": 26, "kinetic_energy_and_motion": "F 55%, Sn 45%"}, {"frequency_cm-1": 126, "symmetry": "B3", "area_percent_of_strongest": 11, "kinetic_energy_and_motion": "F 62%, Sn 36%"}, {"frequency_cm-1": 132, "symmetry": "B2", "area_percent_of_strongest": 7, "kinetic_energy_and_motion": "F 62%, Sn 36%"}, {"frequency_cm-1": 133, "symmetry": "A", "area_percent_of_strongest": 12, "kinetic_energy_and_motion": "F 47%, Sn 39%"}, {"frequency_cm-1": 133, "symmetry": "B3", "area_percent_of_strongest": 2, "kinetic_energy_and_motion": "F 47%, Sn 46%"}, {"frequency_cm-1": 135, "symmetry": "B1", "area_percent_of_strongest": "<1", "kinetic_energy_and_motion": "F 61%, Sn 39%"}, {"frequency_cm-1": 138, "symmetry": "A", "area_percent_of_strongest": 10, "kinetic_energy_and_motion": "Sn 59%, F 41%"}, {"frequency_cm-1": 140, "symmetry": "B3", "area_percent_of_strongest": 10, "kinetic_energy_and_motion": "Sn 51%, F 46%"}, {"frequency_cm-1": 142, "symmetry": "B2", "area_percent_of_strongest": 18, "kinetic_energy_and_motion": "Sn 54%, F 43%"}, {"frequency_cm-1": 144, "symmetry": "B1", "area_percent_of_strongest": 12, "kinetic_energy_and_motion": "Sn 54%, F 43%"}, {"frequency_cm-1": 145, "symmetry": "A", "area_percent_of_strongest": 6, "kinetic_energy_and_motion": "F 65%, Sn 35%"}, {"frequency_cm-1": 147, "symmetry": "B3", "area_percent_of_strongest": 1, "kinetic_energy_and_motion": "Sn 53%, F 44%"}, {"frequency_cm-1": 159, "symmetry": "A", "area_percent_of_strongest": 7, "kinetic_energy_and_motion": "F 56%, Sn 43%"}, {"frequency_cm-1": 160, "symmetry": "B2", "area_percent_of_strongest": 1, "kinetic_energy_and_motion": "F 72%, Sn 26%"}, {"frequency_cm-1": 161, "symmetry": "B3", "area_percent_of_strongest": 10, "kinetic_energy_and_motion": "F 59%, Sn 41%"}, {"frequency_cm-1": 162, "symmetry": "B1", "area_percent_of_strongest": 6, "kinetic_energy_and_motion": "F 62%, Sn 37%"}, {"frequency_cm-1": 164, "symmetry": "B2", "area_percent_of_strongest": 5, "kinetic_energy_and_motion": "F 57%, Sn 36%"}, {"frequency_cm-1": 167, "symmetry": "B1", "area_percent_of_strongest": 3, "kinetic_energy_and_motion": "F 61%, Sn 34%"}, {"frequency_cm-1": 168, "symmetry": "A", "area_percent_of_strongest": 4, "kinetic_energy_and_motion": "F 75%, Sn 24%; stretches Sn–F"}, {"frequency_cm-1": 180, "symmetry": "B2", "area_percent_of_strongest": "<1", "kinetic_energy_and_motion": "F 78%, Sn 21%"}, {"frequency_cm-1": 183, "symmetry": "B1", "area_percent_of_strongest": "<1", "kinetic_energy_and_motion": "F 76%, Sn 21%"}, {"frequency_cm-1": 185, "symmetry": "B3", "area_percent_of_strongest": 2, "kinetic_energy_and_motion": "F 67%, Sn 33%"}, {"frequency_cm-1": 185, "symmetry": "A", "area_percent_of_strongest": 9, "kinetic_energy_and_motion": "F 73%, Sn 25%"}, {"frequency_cm-1": 189, "symmetry": "B3", "area_percent_of_strongest": 8, "kinetic_energy_and_motion": "F 76%, Sn 23%"}, {"frequency_cm-1": 194, "symmetry": "B2", "area_percent_of_strongest": 3, "kinetic_energy_and_motion": "F 76%, Sn 24%"}, {"frequency_cm-1": 195, "symmetry": "B1", "area_percent_of_strongest": 2, "kinetic_energy_and_motion": "F 74%, Sn 18%"}, {"frequency_cm-1": 198, "symmetry": "B3", "area_percent_of_strongest": 2, "kinetic_energy_and_motion": "F 83%, Sn 16%"}, {"frequency_cm-1": 201, "symmetry": "A", "area_percent_of_strongest": 22, "kinetic_energy_and_motion": "F 79%, Sn 20%"}, {"frequency_cm-1": 203, "symmetry": "A", "area_percent_of_strongest": 2, "kinetic_energy_and_motion": "F 85%"}, {"frequency_cm-1": 204, "symmetry": "B1", "area_percent_of_strongest": 2, "kinetic_energy_and_motion": "F 84%, Sn 15%"}, {"frequency_cm-1": 211, "symmetry": "B3", "area_percent_of_strongest": 8, "kinetic_energy_and_motion": "F 82%"}, {"frequency_cm-1": 215, "symmetry": "B2", "area_percent_of_strongest": 4, "kinetic_energy_and_motion": "F 81%, Sn 18%"}, {"frequency_cm-1": 222, "symmetry": "B2", "area_percent_of_strongest": 7, "kinetic_energy_and_motion": "F 58%, Sn 42%"}, {"frequency_cm-1": 222, "symmetry": "B3", "area_percent_of_strongest": 2, "kinetic_energy_and_motion": "F 69%, Sn 29%"}, {"frequency_cm-1": 223, "symmetry": "B1", "area_percent_of_strongest": 2, "kinetic_energy_and_motion": "F 80%, Sn 18%"}, {"frequency_cm-1": 223, "symmetry": "A", "area_percent_of_strongest": 70, "kinetic_energy_and_motion": "F 58%, Sn 40%"}, {"frequency_cm-1": 228, "symmetry": "A", "area_percent_of_strongest": 4, "kinetic_energy_and_motion": "F 85%"}, {"frequency_cm-1": 229, "symmetry": "B2", "area_percent_of_strongest": 3, "kinetic_energy_and_motion": "F 85%"}, {"frequency_cm-1": 230, "symmetry": "B3", "area_percent_of_strongest": 6, "kinetic_energy_and_motion": "F 62%, Sn 37%"}, {"frequency_cm-1": 230, "symmetry": "B1", "area_percent_of_strongest": 4, "kinetic_energy_and_motion": "Sn 50%, F 49%"}, {"frequency_cm-1": 234, "symmetry": "B3", "area_percent_of_strongest": 1, "kinetic_energy_and_motion": "F 57%, Sn 43%"}, {"frequency_cm-1": 235, "symmetry": "A", "area_percent_of_strongest": 92, "kinetic_energy_and_motion": "Sn 55%, F 45%"}, {"frequency_cm-1": 241, "symmetry": "B2", "area_percent_of_strongest": "<1", "kinetic_energy_and_motion": "F 74%, Sn 24%"}, {"frequency_cm-1": 242, "symmetry": "B1", "area_percent_of_strongest": "<1", "kinetic_energy_and_motion": "F 87%"}, {"frequency_cm-1": 245, "symmetry": "B1", "area_percent_of_strongest": "<1", "kinetic_energy_and_motion": "F 74%, Sn 25%"}, {"frequency_cm-1": 247, "symmetry": "A", "area_percent_of_strongest": 11, "kinetic_energy_and_motion": "F 82%, Sn 18%"}, {"frequency_cm-1": 249, "symmetry": "B3", "area_percent_of_strongest": "<1", "kinetic_energy_and_motion": "F 79%, Sn 21%"}, {"frequency_cm-1": 249, "symmetry": "B2", "area_percent_of_strongest": "<1", "kinetic_energy_and_motion": "F 80%, Sn 19%"}, {"frequency_cm-1": 251, "symmetry": "B1", "area_percent_of_strongest": 1, "kinetic_energy_and_motion": "F 90%"}, {"frequency_cm-1": 262, "symmetry": "B2", "area_percent_of_strongest": 1, "kinetic_energy_and_motion": "F 88%"}, {"frequency_cm-1": 279, "symmetry": "B2", "area_percent_of_strongest": "<1", "kinetic_energy_and_motion": "O 58%, F 32%"}, {"frequency_cm-1": 280, "symmetry": "A", "area_percent_of_strongest": 11, "kinetic_energy_and_motion": "O 59%, F 31%"}, {"frequency_cm-1": 291, "symmetry": "B3", "area_percent_of_strongest": "<1", "kinetic_energy_and_motion": "O 56%, F 36%"}, {"frequency_cm-1": 292, "symmetry": "B1", "area_percent_of_strongest": "<1", "kinetic_energy_and_motion": "O 53%, F 40%"}, {"frequency_cm-1": 322, "symmetry": "A", "area_percent_of_strongest": 17, "kinetic_energy_and_motion": "F 88%; stretches Sn–F"}, {"frequency_cm-1": 324, "symmetry": "B3", "area_percent_of_strongest": "<1", "kinetic_energy_and_motion": "F 86%; stretches Sn–F"}, {"frequency_cm-1": 336, "symmetry": "A", "area_percent_of_strongest": 7, "kinetic_energy_and_motion": "F 86%; stretches Sn–F"}, {"frequency_cm-1": 339, "symmetry": "B1", "area_percent_of_strongest": "<1", "kinetic_energy_and_motion": "F 90%; stretches Sn–F"}, {"frequency_cm-1": 339, "symmetry": "B2", "area_percent_of_strongest": "<1", "kinetic_energy_and_motion": "F 89%; stretches Sn–F"}, {"frequency_cm-1": 344, "symmetry": "B1", "area_percent_of_strongest": 1, "kinetic_energy_and_motion": "F 90%; stretches Sn–F"}, {"frequency_cm-1": 344, "symmetry": "B2", "area_percent_of_strongest": "<1", "kinetic_energy_and_motion": "F 88%; stretches Sn–F"}, {"frequency_cm-1": 354, "symmetry": "B3", "area_percent_of_strongest": 3, "kinetic_energy_and_motion": "F 91%; stretches Sn–F"}, {"frequency_cm-1": 360, "symmetry": "B3", "area_percent_of_strongest": "<1", "kinetic_energy_and_motion": "F 88%; stretches Sn–F"}, {"frequency_cm-1": 361, "symmetry": "A", "area_percent_of_strongest": 4, "kinetic_energy_and_motion": "F 89%; stretches Sn–F"}, {"frequency_cm-1": 366, "symmetry": "B2", "area_percent_of_strongest": "<1", "kinetic_energy_and_motion": "F 87%; stretches Sn–F"}, {"frequency_cm-1": 368, "symmetry": "B1", "area_percent_of_strongest": "<1", "kinetic_energy_and_motion": "F 86%; stretches Sn–F"}, {"frequency_cm-1": 369, "symmetry": "A", "area_percent_of_strongest": 100, "kinetic_energy_and_motion": "F 87%; stretches Sn–F"}, {"frequency_cm-1": 372, "symmetry": "B3", "area_percent_of_strongest": 1, "kinetic_energy_and_motion": "F 92%; stretches Sn–F"}, {"frequency_cm-1": 384, "symmetry": "B3", "area_percent_of_strongest": "<1", "kinetic_energy_and_motion": "F 88%; stretches Sn–F"}, {"frequency_cm-1": 385, "symmetry": "B1", "area_percent_of_strongest": 1, "kinetic_energy_and_motion": "F 85%; stretches Sn–F"}, {"frequency_cm-1": 391, "symmetry": "A", "area_percent_of_strongest": 20, "kinetic_energy_and_motion": "F 89%; stretches Sn–F"}, {"frequency_cm-1": 404, "symmetry": "B2", "area_percent_of_strongest": 2, "kinetic_energy_and_motion": "F 83%; stretches Sn–F"}, {"frequency_cm-1": 408, "symmetry": "B1", "area_percent_of_strongest": 9, "kinetic_energy_and_motion": "F 86%; stretches Sn–F"}, {"frequency_cm-1": 409, "symmetry": "B2", "area_percent_of_strongest": 1, "kinetic_energy_and_motion": "F 88%; stretches Sn–F"}, {"frequency_cm-1": 414, "symmetry": "A", "area_percent_of_strongest": 16, "kinetic_energy_and_motion": "F 88%; stretches Sn–F"}, {"frequency_cm-1": 442, "symmetry": "B3", "area_percent_of_strongest": "<1", "kinetic_energy_and_motion": "F 81%; stretches Sn–F"}, {"frequency_cm-1": 452, "symmetry": "B2", "area_percent_of_strongest": "<1", "kinetic_energy_and_motion": "F 86%; stretches Sn–F"}, {"frequency_cm-1": 458, "symmetry": "B1", "area_percent_of_strongest": "<1", "kinetic_energy_and_motion": "F 79%; stretches Sn–F"}, {"frequency_cm-1": 557, "symmetry": "A", "area_percent_of_strongest": 4, "kinetic_energy_and_motion": "O 91%; stretches Sn–O"}, {"frequency_cm-1": 560, "symmetry": "B3", "area_percent_of_strongest": 2, "kinetic_energy_and_motion": "O 92%; stretches Sn–O"}, {"frequency_cm-1": 575, "symmetry": "B2", "area_percent_of_strongest": "<1", "kinetic_energy_and_motion": "O 89%; stretches Sn–O"}, {"frequency_cm-1": 576, "symmetry": "B1", "area_percent_of_strongest": "<1", "kinetic_energy_and_motion": "O 79%; stretches Sn–O"}, {"frequency_cm-1": 587, "symmetry": "A", "area_percent_of_strongest": "<1", "kinetic_energy_and_motion": "O 89%; stretches Sn–O"}, {"frequency_cm-1": 607, "symmetry": "B2", "area_percent_of_strongest": "<1", "kinetic_energy_and_motion": "O 79%; stretches Sn–O"}, {"frequency_cm-1": 611, "symmetry": "B1", "area_percent_of_strongest": "<1", "kinetic_energy_and_motion": "O 83%; stretches Sn–O"}, {"frequency_cm-1": 617, "symmetry": "B3", "area_percent_of_strongest": "<1", "kinetic_energy_and_motion": "O 82%; stretches Sn–O"}], "optical_modes_by_where_symmetry_allows_them": {"Raman": "33A", "Raman and infrared": "32B1 + 32B2 + 32B3"}, "mean_electronic_permittivity": 3.42}, "ground_state": {"method": "r²SCAN", "program": "dft", "energy_above_hull_meV_per_atom": 0, "magnetic_order": "none"}, "notes_on_the_results": {"notes": ["Its lines under 50 cm⁻¹ aren't counted among the strongest, in the shares or in the efficiencies. They lie close to the laser's own line, and their areas go nearly as the inverse square of an unsure frequency. As calculated, and in percent of the strongest line above 50 cm⁻¹, those areas are 1 at 22, 31 at 23, 4 at 23, 7 at 23, 27 at 28, under 1 at 31, 12 at 34, 8 at 35, 5 at 40, 65 at 42, under 1 at 47 and 2 at 49 cm⁻¹.", "The line at 235 cm⁻¹ is 92% as strong as the strongest, so a small error could make them change places.", "In the vibration at 369 cm⁻¹, with the largest move of an atom taken as 0.1 Å, the first-order changes of length include −0.02 to +0.03 Å for Sn–O (2.07 to 2.08 Å long) and −0.11 to +0.08 Å for Sn–F (2.08 to 2.38 Å long, and changing most at 2.10).", "For the three strongest lines above 50 cm⁻¹, the sites with at least 15% of the kinetic energy are: F4 (35%), F1 (20%) and F3 (18%) in the A line at 369 cm⁻¹; Sn1 (19%) and Sn2 (16%) in the A line at 235 cm⁻¹; F3 (26%) in the A line at 223 cm⁻¹. An element's sites are numbered in the structure's order.", "Polar modes are given at their transverse frequencies, with only the Raman area that is scattered within about 15 cm⁻¹ of those. Their longitudinal and oblique waves scatter at other frequencies, up to 625 cm⁻¹, and are left out of the lines, the total and the shares."]}, "run_times": {"this_property": ["r²SCAN DFPT Γ-point phonons, permittivity and Born charges with their ground state (44 atoms, 16 k-points, further k-points of its own for the field's response): 4.4 min on 16 vCPUs (AMD EPYC).", "r²SCAN DFPT Raman tensors and χ⁽²⁾ with their ground state (44 atoms, 8 k-points, 16-point k-mesh for the density and further k-points of its own for the field's response): 5.5 min on 16 vCPUs (AMD EPYC).", "Together these used 2.6 vCPU-hours."]}}